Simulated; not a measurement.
{"material": "amorphous Ga₇₈Si₂₂ oxide", "family": "amorphous oxide semiconductors", "design": {"base": "Ga", "second": "Si", "second_percent": 22, "third": null, "third_percent": 0, "fourth": null, "fourth_percent": 0}, "nominal_atomic_percent": {"Ga": 29.89, "O": 61.69, "Si": 8.43}, "method": "One cell of this glass, which learned potentials quenched from the melt and DFT then relaxed. One cell's values scatter about the glass's. Springs kept the hot anions from pairing. So fast a quench leaves more disorder than a real glass has, and the composition may really crystallise or unmix. VASP then calculated the cells in r²SCAN+rVV10 at one k-point, without spin. A cell counts as relaxed if no force is over 0.15 eV/Å. A learned potential proposes how the ions follow a strain or a field, and directions in which it slides are pinned. That can leave one cell's modulus a fifth too high. The moduli are Voigt's averages, an upper bound. Neighbours are counted within 1.32 times the cation's usual distance to its three nearest anions, and their means are over the cations. The mean bond length averages each kind of bond's median. The formation energy is from the elements' crystals and molecules, whose runs had their own cutoff and k-meshes, with no correction. The electrons' responses are plain r²SCAN's. The spectrum is of independent electrons on a finer mesh, with the empty bands raised by HSE06's shift. Tauc's line is fitted where α is 30,000 to 200,000 per cm, and no gap is given where it ends well below the cells' lowest transitions. The index is at 633 nm, from ε∞ in a finite field, with that spectrum's dispersion.", "check_against_measurements": {"summary": "Against measurements on dense films and bulk glasses of oxides and oxynitrides, this method's mean error, and its root-mean-square error in a change, were: density 1% low and 5% (45 cases); Young's modulus 18% low and 21% (29 cases); index 1% high and 3% (34 cases); dielectric constant κ 3% low and 37% (76 cases); Tauc gap 13% low and 23% (31 cases, and 1 with no value). Over amorphous materials of all sorts, they were 1% high and 2% for 50 bond lengths, and 1% high and 13% for 53 coordination numbers. No formation energy or thermal conductivity was compared.", "properties": {"density": {"bar": "met", "least_change_taken_as_resolved": "12%"}, "Young's modulus": {"bar": "missed, with an error in a change of 21% (23% among films), against a bar of 11% and 64% for predicting no change", "least_change_taken_as_resolved": "26%"}, "refractive index": {"bar": "missed, with an error in a change of 4.1% among films, against a bar of 3.5% and 19% for predicting no change", "least_change_taken_as_resolved": "7%"}, "dielectric constant κ": {"bar": "missed, with an error in a change of 37% (45% among films), against a bar of 15% and 90% for predicting no change", "least_change_taken_as_resolved": "57%"}, "mean bond length": {"bar": "missed, with an error in a change of 2.7% among films, against a bar of 2% and 22% for predicting no change", "least_change_taken_as_resolved": "4%"}, "mean coordination number": {"bar": "missed, with an error in a change of 13% (15% among films), against a bar of 10% and 69% for predicting no change", "least_change_taken_as_resolved": "17%"}}}, "atoms_in_the_cell": {"Ga": 30, "O": 63, "Si": 9}, "density_g_per_cm3": 4.393, "youngs_modulus_gpa": 88.933, "mean_coordination": 4.359, "mean_bond_length_angstrom": 1.834, "formation_energy_ev_per_atom": -2.21, "static_dielectric_constant": 8.839, "refractive_index": 1.773, "bulk_modulus_gpa": 60.177, "shear_modulus_gpa": 35.468, "electronic_dielectric_constant": 3.071, "hse06_gap_between_levels_at_gamma_ev": 3.676, "failures": [], "structure_from_the_learned_potential": {"cubic_cell_side_angstrom": 10.903, "positions_angstrom": {"Ga": [[10.601, 5.223, 0.263], [4.109, 0.282, 2.369], [7.723, 6.427, 0.86], [9.899, 8.218, 10.05], [0.339, 7.571, 2.63], [2.324, 9.095, 4.522], [0.039, 0.028, 9.183], [0.686, 4.066, 2.729], [1.408, 1.126, 3.604], [8.823, 1.956, 8.445], [10.676, 0.318, 5.942], [10.326, 10.396, 1.549], [2.97, 6.014, 3.628], [1.39, 8.571, 7.431], [3.134, 3.458, 1.718], [7.127, 0.159, 1.379], [4.773, 5.065, 6.059], [4.23, 10.191, 7.016], [2.437, 4.031, 9.649], [6.0, 6.434, 3.526], [0.644, 1.98, 0.243], [2.06, 7.113, 9.923], [9.191, 5.517, 3.702], [10.227, 3.265, 5.634], [2.957, 10.442, 9.816], [5.996, 9.449, 4.15], [6.617, 8.515, 10.225], [4.758, 1.291, 5.128], [6.048, 0.785, 9.575], [4.413, 6.098, 0.653]], "O": [[6.246, 2.171, 4.704], [6.28, 8.423, 8.473], [5.496, 6.514, 6.832], [7.535, 0.732, 8.606], [8.79, 0.378, 1.831], [0.717, 0.804, 1.794], [0.284, 6.981, 10.632], [4.465, 10.348, 8.812], [10.775, 3.568, 1.122], [8.378, 3.933, 4.582], [0.103, 1.77, 4.773], [3.416, 9.268, 2.968], [3.368, 10.352, 0.783], [10.421, 9.872, 10.649], [3.199, 5.638, 10.185], [1.717, 7.414, 3.888], [5.355, 7.814, 4.43], [6.519, 1.784, 0.439], [1.218, 8.818, 1.54], [5.117, 3.508, 6.907], [0.099, 4.397, 6.861], [3.885, 1.236, 6.78], [6.025, 6.963, 0.297], [7.613, 6.078, 2.643], [1.502, 6.524, 8.143], [8.317, 8.0, 0.069], [0.561, 10.445, 7.463], [9.431, 8.947, 8.423], [1.034, 10.392, 4.557], [7.67, 9.122, 3.605], [3.225, 5.245, 5.19], [9.437, 7.191, 4.413], [2.073, 8.849, 9.178], [10.138, 9.076, 2.939], [10.706, 4.528, 4.214], [8.364, 3.688, 8.523], [10.178, 1.624, 9.766], [2.884, 9.043, 6.332], [8.709, 5.205, 10.727], [10.883, 7.801, 6.572], [5.965, 4.843, 4.529], [4.454, 2.098, 1.979], [9.65, 1.76, 6.78], [1.992, 2.802, 3.053], [8.032, 7.52, 6.704], [2.305, 2.919, 0.179], [10.333, 6.053, 2.069], [6.322, 10.203, 10.828], [2.184, 5.116, 2.152], [7.175, 6.034, 8.77], [4.471, 6.201, 2.512], [5.823, 10.672, 2.69], [6.806, 3.386, 2.48], [5.384, 10.444, 5.587], [1.616, 0.715, 9.875], [0.608, 4.546, 9.521], [9.338, 9.57, 5.636], [3.31, 7.746, 0.52], [4.871, 4.159, 0.8], [3.36, 0.765, 3.998], [9.734, 6.029, 8.488], [4.803, 2.072, 9.197], [2.776, 3.312, 8.073]], "Si": [[8.468, 5.149, 9.05], [4.174, 2.56, 7.798], [2.807, 8.943, 1.479], [5.766, 2.892, 1.344], [0.303, 5.383, 8.071], [9.083, 8.741, 4.159], [6.715, 7.12, 7.626], [9.412, 8.374, 6.907], [6.863, 3.519, 4.122]]}}, "structure_relaxed_by_dft": {"cubic_cell_side_angstrom": 10.822, "positions_angstrom": {"Ga": [[10.531, 5.2, 0.268], [4.133, 0.364, 2.418], [7.691, 6.43, 0.902], [9.834, 8.178, 9.937], [0.327, 7.539, 2.613], [2.343, 9.031, 4.533], [0.037, 0.082, 9.076], [0.707, 4.014, 2.708], [1.464, 1.142, 3.613], [8.701, 1.963, 8.364], [10.576, 0.319, 5.871], [10.312, 10.348, 1.527], [2.902, 5.984, 3.602], [1.365, 8.465, 7.376], [3.177, 3.488, 1.708], [7.125, 0.124, 1.359], [4.662, 4.793, 5.906], [4.266, 9.981, 7.053], [2.465, 4.041, 9.565], [5.951, 6.396, 3.593], [0.668, 1.996, 0.225], [2.08, 7.111, 9.881], [9.137, 5.492, 3.673], [10.119, 3.259, 5.571], [2.931, 10.405, 9.792], [5.936, 9.394, 4.17], [6.568, 8.429, 10.033], [4.76, 1.383, 5.268], [5.958, 0.768, 9.492], [4.414, 6.101, 0.67]], "O": [[6.312, 2.006, 4.518], [6.01, 8.293, 8.285], [5.451, 6.09, 6.851], [7.375, 0.764, 8.406], [8.781, 0.445, 1.807], [0.793, 0.831, 1.779], [0.309, 6.964, 10.576], [4.488, 10.279, 8.861], [10.7, 3.536, 1.113], [8.348, 3.899, 4.597], [0.088, 1.781, 4.694], [3.455, 9.2, 3.007], [3.351, 10.358, 0.835], [10.403, 9.821, 10.539], [3.234, 5.641, 10.089], [1.677, 7.373, 3.895], [5.344, 7.74, 4.605], [6.485, 1.762, 0.376], [1.233, 8.814, 1.564], [4.842, 3.029, 6.469], [0.063, 4.385, 6.812], [3.594, 0.985, 6.847], [5.999, 6.967, 0.315], [7.545, 6.048, 2.678], [1.508, 6.512, 8.083], [8.268, 7.97, 0.051], [0.516, 10.329, 7.388], [9.192, 8.889, 8.353], [1.037, 10.315, 4.545], [7.565, 8.962, 3.518], [3.099, 5.102, 5.12], [9.411, 7.153, 4.395], [2.068, 8.832, 9.121], [10.043, 9.042, 2.903], [10.67, 4.54, 4.181], [8.219, 3.709, 8.414], [10.062, 1.655, 9.679], [2.899, 8.879, 6.323], [8.634, 5.151, 10.682], [10.724, 7.708, 6.574], [5.89, 4.682, 4.428], [4.509, 2.154, 2.002], [9.57, 1.752, 6.721], [2.06, 2.823, 3.06], [7.879, 7.41, 6.606], [2.353, 2.924, 0.173], [10.2, 6.052, 2.028], [6.351, 10.102, 10.711], [2.149, 5.134, 2.076], [7.127, 6.092, 8.798], [4.436, 6.223, 2.541], [5.814, 10.561, 2.657], [6.921, 3.365, 2.388], [5.398, 10.402, 5.638], [1.622, 0.808, 9.741], [0.623, 4.531, 9.452], [9.202, 9.501, 5.58], [3.318, 7.748, 0.535], [4.921, 4.19, 0.791], [3.386, 0.804, 4.055], [9.659, 6.019, 8.465], [4.722, 2.111, 9.089], [2.747, 3.396, 7.93]], "Si": [[8.386, 5.139, 9.02], [3.954, 2.363, 7.705], [2.825, 8.934, 1.517], [5.813, 2.904, 1.303], [0.302, 5.377, 8.008], [8.991, 8.68, 4.105], [6.574, 6.97, 7.524], [9.248, 8.297, 6.844], [6.885, 3.407, 4.035]]}}, "run_times": ["melt and quench on the learned potential PET-MAD-S 1.6, 3 runs (99 atoms): 1,923 to 3,446 s each on 16 vCPUs (AMD EPYC, Intel Xeon).", "r²SCAN+rVV10 relaxation in VASP, 6 runs (99 to 102 atoms): 546 to 1,692 s each on 16 vCPUs (AMD EPYC, Intel Xeon).", "r²SCAN response to a field in VASP, 4 runs (99 to 102 atoms): 1,362 to 1,978 s each on 16 vCPUs (AMD EPYC, Intel Xeon).", "r²SCAN+rVV10 force constants in VASP, 4 runs (99 to 102 atoms): 1,032 to 1,287 s each on 16 vCPUs (AMD EPYC, Intel Xeon).", "r²SCAN+rVV10 elastic constants in VASP, 6 runs (99 to 102 atoms): 1,612 to 2,698 s each on 16 vCPUs (AMD EPYC, Intel Xeon).", "HSE06 levels in VASP, 4 runs (99 to 102 atoms): 199 to 315 s each on 16 vCPUs (AMD EPYC, Intel Xeon).", "r²SCAN optical spectrum in VASP, 4 runs (99 to 102 atoms): 1,307 to 1,880 s each on 16 vCPUs (AMD EPYC, Intel Xeon).", "melt and quench on the learned potential PET-MAD-S 1.6 (with VASP's single points, to correct its pressure), 3 runs (102 atoms): 2,881 to 4,160 s each on 16 vCPUs (AMD EPYC)."]}